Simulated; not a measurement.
{"formula": "BiTaO4", "space_group": "P-1", "property": "phonon spectrum", "method": {"name": "harmonic phonons by finite displacements in r²SCAN", "program": "The DFT code for the forces and phonopy 4.13 for the interpolation, with our own scripts for the force constants and sums", "known_error": "In our tests of r²SCAN on insulators without moments, the highest optical frequency at Γ, without any longitudinal shift, was typically 1.3% from the measured one (91 crystals) and the entropy at 298 K 1.2% (62), with nine in ten within about 6 and 4%, but one soft polar mode was 30% too low."}, "notes": ["The force constants are from frozen waves at 8 distinct wavevectors, on a superlattice that is at least 11 Å across.", "The LO–TO splitting is from Born charges and ε∞ found by perturbation theory with r²SCAN.", "The sums over the modes are given whether or not the crystal survives to each temperature, and leave out anharmonicity and thermal expansion.", "An instability between the calculated wavevectors could be missed, as could a weak one to a uniform strain.", "The Debye temperature is that of a Debye spectrum with the same mean frequency, and can lie far from the usual one, which rests on the sound waves.", "The dispersion's lines are in the reciprocal axes of the conventional cell, and run from Γ up to the wave that doubles the primitive cell. A point with * is interpolated, which is least sure for the lowest branches, and can make a real mode imaginary. At ζ = 0 the longitudinal modes have their shift for that direction.", "Wavevectors q are in the reciprocal axes of the conventional cell.", "The vibrations are calculated without spin–orbit coupling, which can shift them with such heavy atoms.", "The remaining notes are on the crystal's structure and ground state.", "A real form can lie above another if it is made at high pressure or temperature. DFT can also misrank two forms, as r²SCAN puts rutile above anatase, and hcp Co above bcc.", "With spin–orbit coupling a gap in r²SCAN is usually too narrow, so it needn't be nearer the real one than the gap without."], "caution": "The crystal's structure or ground state is in some doubt; see the notes after the results.", "structure": {"cell": {"a": 5.59, "b": 7.694, "c": 7.805, "alpha": 102.68, "beta": 90.16, "gamma": 93.5}, "sites": [["Bi", "2i", 0.2136, 0.1664, 0.384], ["Bi", "2i", 0.2678, 0.1187, 0.8789], ["Ta", "2i", 0.2585, 0.675, 0.3097], ["Ta", "2i", 0.2752, 0.6568, 0.8083], ["O", "2i", 0.0449, 0.8479, 0.8551], ["O", "2i", 0.0629, 0.8928, 0.3271], ["O", "2i", 0.0575, 0.4556, 0.781], ["O", "2i", 0.2075, 0.6705, 0.5493], ["O", "2i", 0.3408, 0.6838, 0.0531], ["O", "2i", 0.4253, 0.4522, 0.2705], ["O", "2i", 0.4559, 0.1662, 0.6359], ["O", "2i", 0.4893, 0.1058, 0.1783]], "relaxed_in": "r²SCAN", "starting_structure": "a calculated one from the Materials Project"}, "values": {"has_imaginary_modes": false, "highest_frequency_cm-1": 915, "optical_frequencies_at_gamma_cm-1": [47, 52, 64, 70, 72, 79, 80, 83, 96, 100, 105, 107, 116, 135, 135, 137, 148, 148, 162, 166, 184, 187, 195, 203, 217, 227, 235, 237, 244, 257, 262, 268, 270, 277, 285, 289, 307, 309, 313, 323, 326, 328, 351, 363, 368, 392, 397, 407, 415, 425, 436, 451, 468, 480, 504, 504, 536, 560, 572, 576, 584, 614, 631, 647, 660, 679, 859, 872, 913], "frequencies_at_zone_boundary_cm-1": {"q = (0, 0, 1/2)": [38, 41, 47, 48, 63, 64, 69, 82, 90, 90, 96, 105, 108, 117, 122, 131, 136, 137, 146, 147, 154, 155, 171, 173, 188, 192, 207, 212, 220, 227, 231, 240, 251, 256, 269, 272, 282, 293, 298, 301, 322, 326, 342, 352, 357, 358, 384, 384, 387, 400, 411, 416, 430, 436, 459, 465, 494, 506, 526, 527, 571, 589, 599, 613, 629, 636, 655, 661, 829, 834, 887, 889], "q = (0, 1/2, 0)": [38, 46, 49, 52, 62, 69, 70, 76, 79, 82, 83, 87, 94, 97, 108, 113, 123, 125, 139, 145, 163, 169, 173, 178, 197, 205, 206, 221, 224, 231, 238, 250, 253, 267, 275, 283, 288, 289, 298, 304, 315, 318, 333, 336, 349, 349, 368, 393, 398, 398, 415, 418, 423, 448, 458, 468, 496, 524, 526, 530, 558, 576, 581, 607, 636, 647, 662, 665, 687, 869, 895, 915], "q = (1/2, 1/2, 1/2)": [44, 50, 57, 58, 61, 62, 66, 73, 82, 98, 100, 103, 110, 112, 124, 130, 131, 139, 140, 153, 155, 163, 166, 169, 206, 209, 213, 225, 226, 230, 237, 250, 251, 260, 268, 282, 298, 301, 306, 316, 318, 326, 342, 342, 347, 358, 364, 370, 382, 393, 394, 403, 447, 455, 468, 479, 491, 494, 534, 535, 551, 571, 594, 605, 629, 639, 658, 658, 846, 849, 866, 868], "q = (0, 1/2, 1/2)": [47, 48, 57, 63, 64, 70, 74, 78, 80, 88, 100, 100, 103, 116, 128, 129, 135, 141, 142, 152, 154, 154, 164, 169, 198, 201, 204, 207, 215, 228, 231, 246, 248, 261, 269, 271, 284, 291, 296, 304, 322, 329, 338, 342, 357, 370, 371, 388, 396, 403, 422, 423, 432, 442, 460, 466, 499, 509, 530, 537, 565, 590, 602, 607, 633, 636, 655, 658, 814, 815, 896, 899], "q = (1/2, 1/2, 0)": [47, 51, 53, 55, 64, 67, 74, 74, 76, 78, 88, 93, 99, 101, 126, 127, 134, 140, 144, 144, 156, 167, 172, 172, 189, 191, 208, 221, 231, 236, 242, 246, 253, 269, 275, 282, 290, 300, 306, 307, 320, 324, 338, 346, 351, 360, 363, 370, 382, 390, 406, 427, 445, 448, 452, 472, 491, 503, 528, 539, 542, 563, 581, 586, 595, 628, 655, 683, 797, 828, 890, 899], "q = (1/2, 0, 1/2)": [50, 52, 56, 57, 62, 69, 74, 75, 76, 80, 89, 91, 103, 112, 122, 128, 135, 138, 139, 149, 159, 166, 169, 173, 194, 197, 203, 214, 214, 221, 235, 254, 263, 271, 273, 282, 294, 303, 315, 317, 318, 328, 336, 338, 347, 362, 362, 364, 395, 400, 411, 412, 444, 452, 471, 484, 494, 505, 523, 536, 557, 572, 579, 592, 638, 639, 657, 657, 848, 849, 866, 871], "q = (1/2, 0, 0)": [55, 56, 57, 60, 62, 64, 72, 74, 78, 79, 80, 86, 92, 92, 114, 120, 133, 139, 146, 146, 149, 166, 168, 175, 190, 195, 214, 217, 232, 241, 250, 255, 257, 263, 276, 276, 287, 288, 306, 316, 320, 326, 329, 340, 340, 364, 380, 382, 391, 402, 415, 421, 440, 444, 474, 474, 498, 503, 523, 534, 541, 551, 583, 590, 596, 630, 647, 684, 802, 831, 890, 899]}, "dispersion_cm-1": {"(ζ, 0, 0)": {"ζ = 0": [0, 0, 0, 47, 52, 63, 72, 75, 80, 80, 92, 95, 105, 107, 115, 122, 135, 136, 137, 148, 152, 162, 167, 186, 187, 203, 213, 217, 231, 236, 237, 247, 262, 268, 270, 276, 283, 289, 307, 309, 313, 322, 323, 328, 350, 360, 363, 382, 392, 397, 415, 425, 436, 451, 460, 479, 490, 504, 522, 536, 560, 576, 582, 589, 622, 631, 660, 679, 756, 861, 872, 913], "ζ = 1/4*": [34, 37, 49, 55, 58, 65, 72, 75, 76, 81, 88, 95, 97, 102, 110, 124, 131, 134, 139, 143, 152, 157, 175, 179, 194, 200, 212, 217, 235, 242, 243, 253, 258, 259, 269, 281, 281, 294, 305, 315, 316, 325, 329, 336, 344, 360, 362, 381, 392, 402, 415, 429, 432, 447, 465, 481, 489, 510, 518, 533, 558, 563, 582, 588, 604, 640, 650, 678, 779, 849, 879, 909], "ζ = 1/2": [55, 56, 57, 60, 62, 64, 72, 74, 78, 79, 80, 86, 92, 92, 114, 120, 133, 139, 146, 146, 149, 166, 168, 175, 190, 195, 214, 217, 232, 241, 250, 255, 257, 263, 276, 276, 287, 288, 306, 316, 320, 326, 329, 340, 340, 364, 380, 382, 391, 402, 415, 421, 440, 444, 474, 474, 498, 503, 523, 534, 541, 551, 583, 590, 596, 630, 647, 684, 802, 831, 890, 899]}, "(0, ζ, 0)": {"ζ = 0": [0, 0, 0, 47, 52, 63, 71, 72, 80, 83, 85, 95, 100, 105, 107, 124, 135, 136, 137, 148, 151, 162, 169, 187, 187, 197, 203, 217, 232, 237, 243, 249, 262, 264, 270, 276, 285, 289, 294, 307, 313, 315, 323, 328, 351, 363, 367, 391, 392, 397, 410, 415, 425, 436, 451, 469, 502, 504, 536, 559, 560, 576, 583, 611, 631, 646, 660, 675, 679, 872, 895, 913], "ζ = 1/4*": [23, 28, 45, 52, 59, 64, 68, 73, 77, 80, 83, 94, 96, 105, 109, 118, 124, 129, 141, 144, 161, 167, 170, 182, 191, 202, 209, 220, 223, 238, 246, 248, 251, 265, 272, 278, 285, 292, 300, 303, 313, 322, 329, 333, 344, 357, 366, 393, 394, 397, 413, 418, 423, 443, 453, 469, 499, 507, 533, 550, 559, 577, 582, 609, 634, 647, 661, 669, 684, 871, 895, 914], "ζ = 1/2": [38, 46, 49, 52, 62, 69, 70, 76, 79, 82, 83, 87, 94, 97, 108, 113, 123, 125, 139, 145, 163, 169, 173, 178, 197, 205, 206, 221, 224, 231, 238, 250, 253, 267, 275, 283, 288, 289, 298, 304, 315, 318, 333, 336, 349, 349, 368, 393, 398, 398, 415, 418, 423, 448, 458, 468, 496, 524, 526, 530, 558, 576, 581, 607, 636, 647, 662, 665, 687, 869, 895, 915]}, "(0, 0, ζ)": {"ζ = 0": [0, 0, 0, 47, 52, 63, 72, 73, 79, 80, 84, 95, 100, 105, 107, 116, 135, 136, 137, 148, 149, 162, 179, 187, 190, 203, 207, 221, 234, 237, 237, 256, 261, 262, 270, 277, 285, 289, 307, 308, 313, 323, 325, 328, 343, 363, 367, 392, 397, 400, 409, 415, 430, 436, 451, 469, 501, 504, 512, 536, 560, 575, 576, 613, 631, 647, 660, 679, 762, 862, 872, 913], "ζ = 1/4*": [23, 28, 44, 49, 57, 63, 70, 76, 85, 91, 92, 98, 105, 108, 116, 119, 128, 134, 140, 148, 154, 160, 176, 185, 189, 196, 210, 218, 223, 229, 238, 248, 254, 256, 271, 273, 280, 294, 299, 310, 317, 329, 335, 343, 348, 356, 375, 388, 394, 398, 410, 416, 430, 436, 454, 468, 497, 505, 517, 533, 565, 582, 589, 612, 632, 644, 649, 672, 788, 861, 870, 907], "ζ = 1/2": [38, 41, 47, 48, 63, 64, 69, 82, 90, 90, 96, 105, 108, 117, 122, 131, 136, 137, 146, 147, 154, 155, 171, 173, 188, 192, 207, 212, 220, 227, 231, 240, 251, 256, 269, 272, 282, 293, 298, 301, 322, 326, 342, 352, 357, 358, 384, 384, 387, 400, 411, 416, 430, 436, 459, 465, 494, 506, 526, 527, 571, 589, 599, 613, 629, 636, 655, 661, 829, 834, 887, 889]}}, "density_of_states": {"bin_width_cm-1": 50, "percent_of_modes": [3, 14, 11, 8, 8, 9, 9, 7, 6, 5, 5, 4, 5, 2, 0, 1, 1, 3, 1]}, "mean_frequency_cm-1": 321, "mean_frequency_by_element_cm-1": {"Bi": 98, "Ta": 178, "O": 412}, "debye_temperature_of_the_mean_frequency_K": 616, "widest_gap_cm-1": 0, "zero_point_energy_meV_per_atom": 59.7, "vibrational_free_energy_meV_per_atom": {"50 K": 59, "100 K": 57, "200 K": 44, "298 K": 24, "600 K": -77, "1000 K": -266}, "vibrational_entropy_J_per_K_mol_atoms": {"50 K": 2.6, "100 K": 7.4, "200 K": 16.5, "298 K": 23.8, "600 K": 39.0, "1000 K": 51.2}, "isochoric_heat_capacity_J_per_K_mol_atoms": {"50 K": 4.6, "100 K": 9.7, "200 K": 16.4, "298 K": 19.8, "600 K": 23.3, "1000 K": 24.3}, "isochoric_specific_heat_at_298_K_J_per_g_K": 0.262, "mean_on_site_force_constant_N_per_m": {"Bi": 178, "Ta": 484, "O": 198}, "rms_displacement_along_one_axis_at_298_K_Å": {"Bi": 0.085, "Ta": 0.063, "O": 0.091}, "rms_displacement_along_one_axis_at_0_K_Å": {"Bi": 0.033, "Ta": 0.027, "O": 0.059}, "rms_displacement_by_axis_at_298_K_Å": {"Bi": {"a": 0.088, "b": 0.081, "c": 0.087}, "Ta": {"a": 0.062, "b": 0.065, "c": 0.06}, "O": {"a": 0.09, "b": 0.092, "c": 0.091}}}, "measured": ["Measured on BiTaO4 (phase not stated): heat capacity 119.3 J/(mol K), or 19.88 J/(K·mol of atoms) (298.15 K).", "Measured on BiTaO4 (phase not stated): heat capacity 119.3 J/(mol K) (298.15 K).", "Measured on BiTaO4 (phase not stated): standard entropy 149.1 J/(mol K) (298.15 K, low-temperature heat capacity)."], "ground_state": {"method": "r²SCAN", "program": "dft", "energy_above_hull_meV_per_atom": 9, "magnetic_order": "none"}, "notes_on_the_results": {"notes": ["The optical frequencies at Γ are without the shift of the longitudinal modes, which takes none above the highest.", "The zone's boundary is listed only where a wave doubles the cell. The softest mode there has 58% of its kinetic energy on Bi and 34% on Ta. Bi moves furthest.", "The spectrum has no gap wider than 6 cm⁻¹.", "The remaining notes are on the crystal's structure and ground state.", "The crystal lies 9 meV per atom above another structure of this formula, a measured one (COD 1532721) in space group Pnna.", "Without spin–orbit coupling, a wide gap in r²SCAN of an oxide of Bi is typically within about 10% of the measured edge of absorption."]}, "run_times": {"this_property": ["r²SCAN single point, 334 runs: from 12 s (24 atoms, 64 k-points) to 88 s (48 atoms, 32 k-points) on 16 vCPUs, summing to 4.0 h.", "r²SCAN DFPT permittivity and Born charges with their ground state (24 atoms, 36 k-points, further k-points of its own for the field's response): 42 s on 16 vCPUs (AMD EPYC).", "phonopy, phonon spectrum and thermal properties from given force constants (24 atoms): 32 s on 4 vCPUs (Intel Xeon).", "phonopy, phonon density of states from given force constants (24 atoms): 11 s on 4 vCPUs (Intel Xeon).", "phonopy, phonon dispersion from given force constants (24 atoms): 2 s on 4 vCPUs (Intel Xeon).", "Together these used 64 vCPU-hours."]}}